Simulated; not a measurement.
{"formula": "La8AuZn2", "space_group": "C2/m", "property": "relaxed structure and formation energy", "method": {"name": "r²SCAN", "program": "dft", "known_error": "On alloys and other crystals with few anions or none in our tests, it missed measured formation enthalpies by 0.05 eV per atom and volumes by 1.5% on average. Its competing phases and elements may have used any of our builds. Put on one zero, their energies agreed within 0.13 meV per atom in nine of ten, but about one magnetic run in fifty ended in another state."}, "notes": ["The values with spin–orbit coupling rest on a further run, with no atom moved. All the others leave it out.", "The hull is built from a list of measured and predicted phases of these elements, in the same method. Most of those were relaxed by a learned potential and then loosely by DFT, which in a few left the potential's cell as it was.", "In our tests the cohesive energies of 22 transition metals missed by 0.4 eV per atom on average, and a compound carries its elements' errors in proportion.", "The states at the Fermi level are averaged over about 0.1 eV.", "A label such as La1 counts that element's sites, in the structure's order.", "The formation energy is relative to double hcp La, fcc Au and hcp Zn.", "Our list of phases has no other structure of this formula, so none was compared."], "values": {"formation_energy_eV_per_atom": -0.275, "energy_above_hull_meV_per_atom": 29, "cohesive_energy_eV_per_atom": 3.71, "band_gap_eV": 0.0, "states_at_fermi_level_per_eV_per_atom": 0.85, "unenhanced_sommerfeld_coefficient_mJ_per_K2_per_mol_of_atoms": 2.01, "density_g_per_cm3": 6.94, "volume_Å3_per_atom": 31.32, "magnetic_order": "none", "formation_energy_with_spin_orbit_eV_per_atom": -0.279, "band_gap_with_spin_orbit_eV": 0.0, "states_at_fermi_level_with_spin_orbit_per_eV_per_atom": 0.86, "dimensions_of_bonding": 3, "is_polar": false, "nearest_neighbours_Å": {"La–Zn": 3.02, "La–Au": 3.14}, "neighbours": {"La1": "1 Au at 3.24 Å, 10 La at 3.55 to 4.01 Å and 2 Zn at 3.73 Å", "La2": "3 Zn (1 at 3.09 and 2 at 3.16 Å), 1 Au at 3.14 Å and 7 La at 3.45 to 3.92 Å", "La3": "3 Zn (1 at 3.02 and 2 at 3.40 Å) and 8 La at 3.45 to 4.01 Å [1 more Zn at 3.94 Å]", "La4": "1 Zn at 3.16 Å, 2 Au at 3.21 Å and 8 La at 3.55 to 3.81 Å", "Au": "8 La (2 at 3.14, 4 at 3.21 and 2 at 3.24 Å) [cube]", "Zn": "9 La at 3.02 to 3.73 Å"}, "lowest_mixture_of_other_formulas": [{"formula": "La2Zn", "space_group": "I4/mmm", "share_of_atoms": 0.545, "formation_energy_eV_per_atom": -0.242, "structure_is_by_analogy": true}, {"formula": "La2Au", "space_group": "Pnma", "share_of_atoms": 0.273, "formation_energy_eV_per_atom": -0.632, "structure_is_from": "the Materials Project"}, {"formula": "La", "share_of_atoms": 0.182}], "energy_above_that_mixture_meV_per_atom": 29}, "structure": {"cell": {"a": 18.828, "b": 5.353, "c": 6.956, "beta": 100.68}, "sites": [["La", "4i", 0.0891, 0, 0.4451], ["La", "4i", 0.1626, 0, 0.9533], ["La", "4i", 0.2999, 0, 0.6867], ["La", "4i", 0.4712, 0, 0.2292], ["Au", "2a", 0, 0, 0], ["Zn", "4i", 0.3053, 0, 0.2555]], "relaxed_in": "r²SCAN", "before_relaxation": {"source": "a calculated one from the Alexandria database", "space_group": "C2/m", "cell": {"a": 18.909, "b": 5.306, "c": 7.045, "beta": 102.37}, "sites": [["La", "4i", 0.0906, 0, 0.4514], ["La", "4i", 0.1632, 0, 0.9604], ["La", "4i", 0.2995, 0, 0.6875], ["La", "4i", 0.4736, 0, 0.2289], ["Au", "2a", 0, 0, 0], ["Zn", "4i", 0.3097, 0, 0.2629]]}}, "notes_on_the_results": {"notes": ["DFT reaches this structure both by itself and after a learned potential has taken the relaxation's first steps. No distortion of lower symmetry was looked for, except any that an order of spins or orbitals brings, so the crystal may be unstable against one.", "No lower state came from starting with parallel or opposed spins. The first, coarse run had moments, which died in the relaxation."]}, "run_times": {"relaxation_and_ground_state": ["The learned potential PET-MAD, first guess at the structure, which DFT may not use (11 atoms): 13 s on 4 vCPUs (Intel Xeon).", "r²SCAN single point, 4 runs (11 atoms): from 16 s (100 k-points, light settings) to 96 s (36 k-points, spin-polarised) on 4 vCPUs (AMD EPYC), summing to 3.6 min.", "r²SCAN single point, 18 runs: from 15 s (11 atoms, 100 k-points, spin-polarised, light settings) to 45 s (22 atoms, 50 k-points, spin-polarised, light settings) on 16 vCPUs, summing to 7.2 min.", "r²SCAN relaxation, 3 runs (11 atoms): from 11 s (48 k-points, 6 steps) to 88 s (120 k-points, spin-polarised, 7 steps) on 16 vCPUs, summing to 2.8 min.", "r²SCAN single point with band energies (11 atoms, 144 k-points, bands at 209 k-points): 16 s on 16 vCPUs (AMD EPYC).", "r²SCAN single point with density of states (11 atoms, 64 k-points, 512-point k-mesh for the density of states): 23 s on 16 vCPUs (AMD EPYC).", "r²SCAN+SOC single point with density of states (11 atoms, 64 k-points, 512-point k-mesh for the density of states): 1.9 min on 16 vCPUs (AMD EPYC).", "Together these used 3.6 vCPU-hours."]}}